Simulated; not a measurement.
{"formula": "CrMn2", "space_group": "P-3m1", "property": "plasma frequency and Fermi velocity", "method": {"name": "r²SCAN", "program": "The DFT code and BoltzTraP2 26.3.1", "known_error": "In our tests on 28 metals, its plasma frequencies missed the measured ones by 13% in the median and were mostly too high, most of all in the magnets Fe and FeSn, at 1.7 and 2.6 times the measured."}, "notes": ["BoltzTraP2 interpolated the bands from 1676 irreducible k-points. The sums over the Fermi surface are at 300 K, without spin–orbit coupling. The plasma frequency is Drude's, unscreened. All electrons are taken to have one mean free path λ, which isn't calculated. Correlations that make electrons heavier are left out.", "These are the figures of the magnetic order that is given, and can change much with that order.", "The remaining notes are on the crystal's structure and ground state.", "r²SCAN puts the magnetic metals Cr, Fe and Co too low in energy beside many of their compounds, so one that has been made can seem unstable, most of all where that element is among its competing phases.", "r²SCAN can give a metal moments that are too large, or that the real one lacks, and can choose the wrong order.", "r²SCAN's large moments on Cr or Mn made several metals' volumes over 5% too large in our tests."], "caution": "The crystal's structure or ground state is in some doubt; see the notes after the results.", "values": {"plasma_frequency_eV": 4.04, "rms_fermi_velocity_1e5_m_per_s": 3.67, "resistivity_times_mean_free_path_1e-16_ohm_m2": 11.7, "lowest_plasma_frequency_eV": 3.8, "highest_plasma_frequency_eV": 4.15, "resistivity_times_mean_free_path_along_best_axis_1e-16_ohm_m2": 10.9, "resistivity_times_mean_free_path_along_worst_axis_1e-16_ohm_m2": 13.4}, "structure": {"cell": {"a": 4.346, "c": 2.669}, "sites": [["Cr", "1a", 0, 0, 0], ["Mn", "2d", "1/3", "2/3", 0.328]], "relaxed_in": "r²SCAN", "starting_structure": "a calculated one from the Alexandria database"}, "ground_state": {"method": "r²SCAN", "program": "dft", "energy_above_hull_meV_per_atom": 29, "magnetic_order": "antiferromagnetic"}, "notes_on_the_results": {"notes": ["The plasma frequency is 4.15 eV in the ab plane and 3.80 along c, with a root mean square of 4.04. On their own k-mesh, these sums have 0.67 states per eV and atom at the Fermi level.", "The resistivity times λ is 10.9 × 10⁻¹⁶ Ω m² in the ab plane and 13.4 along c, with a harmonic mean of 11.7.", "The remaining notes are on the crystal's structure and ground state.", "Against the structure on which the magnetic orders were first compared, the lowest one's relaxation strains the crystal by up to 3.6% and shifts atoms by up to 0.08 Å."]}, "run_times": {"this_property": ["r²SCAN single point with band energies, 8 runs (6 atoms, 1,152 k-points, spin-polarised): from 9 s (bands at 101 k-points) to 42 s (bands at 320 k-points) on 16 vCPUs (Intel Xeon), summing to 2.8 min.", "BoltzTraP2, band interpolation and Boltzmann transport, 4 runs (6 atoms, 8 bands): from 5 s (101 irreducible k-points) to 16 s (1,676 irreducible k-points) on 4 vCPUs (AMD EPYC), summing to 34 s.", "Together these used 47 vCPU-minutes."]}}